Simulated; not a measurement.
{"formula": "Sr2CaWO6", "space_group": "Pmmn", "property": "relaxed structure and formation energy", "method": {"name": "r²SCAN", "program": "dft", "known_error": "On oxides and halides in our tests, it missed measured formation enthalpies by 0.07 eV per atom and volumes by 1% on average. Its competing phases and elements may have used one too. Put on one zero, their energies agreed within 0.13 meV per atom in nine of ten, but about one magnetic run in fifty ended in another state."}, "notes": ["The values with spin–orbit coupling rest on a further run, with no atom moved. All the others leave it out.", "The hull is built from a list of measured and predicted phases of these elements, in the same method. Most of those were relaxed by a learned potential and then loosely by DFT, which in a few left the potential's cell as it was.", "In our tests the cohesive energies of 22 transition metals missed by 0.4 eV per atom on average, and a compound carries its elements' errors in proportion.", "A label such as O1 counts that element's sites, in the structure's order.", "The formation energy is relative to fcc Sr (ferromagnetic in r²SCAN, unlike the real metal; the moments lower it by about 8 meV per atom), fcc Ca, bcc W and O₂ molecules.", "A real form can lie above another if it is made at high pressure or temperature. DFT can also misrank two forms, as r²SCAN puts rutile above anatase, and hcp Co above bcc.", "In a wide-gap oxide of Ti, V, Nb, Ta, Mo or W, the gap in r²SCAN is typically 0 to 15% below the measured edge of absorption, by our tests."], "caution": "Some of these results are doubtful; see the notes after them.", "values": {"formation_energy_eV_per_atom": -2.993, "energy_above_hull_meV_per_atom": 65, "cohesive_energy_eV_per_atom": 6.06, "band_gap_eV": 3.31, "gap_is_direct": false, "least_direct_gap_eV": 3.33, "density_g_per_cm3": 5.77, "volume_Å3_per_atom": 14.25, "magnetic_order": "none", "formation_energy_with_spin_orbit_eV_per_atom": -2.988, "band_gap_with_spin_orbit_eV": 3.29, "least_direct_gap_with_spin_orbit_eV": 3.31, "dimensions_of_bonding": 3, "is_polar": false, "nearest_neighbours_Å": {"W–O": 1.88, "Ca–O": 2.23, "Sr–O": 2.6}, "neighbours": {"Sr": "12 O (9 at 2.60 to 2.89 and 3 at 3.27 to 3.40 Å) [SrO₁₂ cuboctahedron]", "Ca": "6 O (2 at 2.23, 2 at 2.24 and 2 at 2.25 Å) [CaO₆ octahedron, angles 84 to 95°]", "W": "6 O (2 at 1.88, 2 at 1.91 and 2 at 1.96 Å) [WO₆ octahedron, angles 86 to 96°]", "O1": "1 W at 1.91 Å, 1 Ca at 2.23 Å and 4 Sr (1 at 2.60, 2 at 2.89 and 1 at 3.40 Å)", "O2": "1 W at 1.88 Å, 1 Ca at 2.24 Å and 4 Sr (2 at 2.86 and 2 at 3.27 Å)", "O3": "1 W at 1.96 Å, 1 Ca at 2.25 Å and 4 Sr (2 at 2.80 and 2 at 2.84 Å)"}, "shortest_distances_of_other_pairs_Å": {"Sr–W": 3.46, "Sr–Ca": 3.48, "Sr–Sr": 3.84}, "lowest_mixture_of_other_formulas": [{"formula": "Sr3WO6", "space_group": "P1", "share_of_atoms": 0.667, "formation_energy_eV_per_atom": -2.994, "structure_is_from": "the Materials Project"}, {"formula": "Ca3WO6", "space_group": "R-3", "share_of_atoms": 0.333, "formation_energy_eV_per_atom": -3.067, "structure_is_from": "the Materials Project"}], "energy_above_that_mixture_meV_per_atom": 25}, "measured": ["Measured on Sr2CaWO6 (double perovskite, P21/c): band gap 3.51 eV (powder, optical gap quoted from earlier work).", "Measured on Sr2CaWO6 (P21/c): optical gap 3.6 eV (at room temperature, from the onset of optical absorption).", "Measured on Sr2CaWO6 (P21/c): volume 13.84 Å³/atom (293 K, diffraction)."], "structure": {"origin_choice": 2, "cell": {"a": 5.78, "b": 8.243, "c": 5.98}, "sites": [["Sr", "4e", 0.25, 0.0115, 0.2105], ["Ca", "2a", 0.25, 0.25, 0.731], ["W", "2b", 0.25, 0.75, 0.7589], ["O", "4e", 0.25, 0.5186, 0.7777], ["O", "4f", 0.5089, 0.25, 0.4519], ["O", "4f", 0.5191, 0.25, 0.0019]], "relaxed_in": "r²SCAN", "before_relaxation": {"source": "a calculated one from the Materials Project", "space_group": "Pmm2", "cell": {"a": 5.908, "b": 8.375, "c": 5.966}, "sites": [["Sr", "2g", 0, 0.2454, 0], ["Sr", "2h", 0.5, 0.2518, 0.4744], ["Ca", "1a", 0, 0, 0.4806], ["Ca", "1d", 0.5, 0.5, 0.9565], ["W", "1b", 0, 0.5, 0.4518], ["W", "1c", 0.5, 0, 0.9752], ["O", "2e", 0.2644, 0, 0.7473], ["O", "2e", 0.2692, 0, 0.2096], ["O", "2f", 0.2228, 0.5, 0.2073], ["O", "2f", 0.2449, 0.5, 0.6664], ["O", "2g", 0, 0.2673, 0.4421], ["O", "2h", 0.5, 0.2322, 0.9679]]}}, "notes_on_the_results": {"notes": ["DFT reaches this structure both by itself and after a learned potential has taken the relaxation's first steps. No distortion of lower symmetry was looked for, except any that an order of spins or orbitals brings, so the crystal may be unstable against one.", "The crystal's relaxation began in space group Pmm2 with 20 atoms in the primitive cell, and ended within 0.03 Å of the higher symmetry of space group Pmmn.", "The crystal lies 65 meV per atom above another structure of this formula, a measured one (COD 2104688) in space group P2_1/c. That structure has a formation energy of −3.058 eV per atom and 13.9 Å³ per atom, and is listed with 20 atoms in its primitive cell. On its own mesh of k-points, that structure's gap is 3.6 eV in r²SCAN.", "The Ca₃WO₆ in the mixture lies 8 meV per atom below a measured form, which is in space group P2_1/c (COD 1563081).", "The relaxed crystal is itself among the listed phases, one from the Materials Project, and the Materials Project or the COD lists a sample in that entry's space group, which needn't be the relaxed crystal's.", "No moments survive from a start with parallel spins.", "The band gap is indirect, from Γ to a point near k = (0.46, 0, 0.48). The least direct gap lies at Γ. Here k is in the reciprocal axes of the conventional cell."]}, "run_times": {"relaxation_and_ground_state": ["r²SCAN single point, 4 runs (20 atoms): from 9 s (24 k-points) to 31 s (36 k-points, spin-polarised) on 4 vCPUs (Intel Xeon), summing to 98 s.", "r²SCAN relaxation (20 atoms, 36 k-points, 8 steps): 15 s on 16 vCPUs (Intel Xeon).", "r²SCAN relaxation (20 atoms, 24 k-points, 6 steps): 23 s on 4 vCPUs (Intel Xeon).", "r²SCAN single point with band energies (20 atoms, 36 k-points, bands at 72 k-points): 22 s on 16 vCPUs (Intel Xeon).", "r²SCAN single point with band energies, 4 runs (20 atoms, 36 k-points): from 12 s (bands at 10 k-points) to 18 s (bands at 29 k-points) on 4 vCPUs (Intel Xeon), summing to 58 s.", "r²SCAN+SOC single point with band energies (20 atoms, 24 k-points, bands at 12 k-points): 31 s on 16 vCPUs (Intel Xeon).", "Together these used 30 vCPU-minutes."]}}